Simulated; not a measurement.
{"fragment": "Al(CH3)3", "formula": "AlC3H9", "covered_by": "hfac*, 3 in the cell, or 1.6 a nm²", "abbreviations": {"hfac": "hexafluoroacetylacetonate, C5HO2F6"}, "face": "θ-CuAl₂(001)", "about": "Part of a network of reactions for the thermal atomic layer deposition of CuAl2 on itself. The slab was cut from the crystal at rev-vdW-DF2's lattice (a = 6.044, c = 4.870 Å), and is 7.1 Å thick, with its lowest 55% of atoms held and Al outermost. In rev-vdW-DF2 it had the lowest surface energy of 29 endings of 9 low-index faces that aren't polar, each in its smallest cell, at chemical potentials midway between those of the film's equilibria with its two neighbouring solids. In rev-vdW-DF2's tests of this slab with Cl, CO and an adatom, a finer k-mesh than the energies' moved an energy of adsorption by up to 0.07 eV (5.8%), a wider cell (where the site was the same) by 0.02 eV (1.8%), and more held layers by 0.10 eV (8.0%), where the percentages are of those energies' mean size. The film is taken to be this form of the crystal, though it may grow in another, or be amorphous.", "method": "Plane-wave PAW DFT in our DFT code. rev-vdW-DF2 made the structures and vibrations, from starts that learned potentials proposed, and r²SCAN+rVV10, optB88-vdW and RPBE are single points on those structures. optB88-vdW is close kin to rev-vdW-DF2, so their agreement shows little. RPBE has no dispersion, so it binds large fragments too weakly, to the slab and to each other. A star marks what is adsorbed. Energies are electronic, with no zero-point energy unless they say so. PET-MAD ran with D3 dispersion. The slab is Al80Cu30, with its lowest 60 atoms held, in a cell of 1.83 nm² by 27.5 Å, with a dipole correction. Its k-mesh is 2×2 shifted for structures and 3×3 for energies, which are extrapolated from a Gaussian smearing of 0.2 eV. Each energy had a search for lower electronic states. rev-vdW-DF2's also tested for a magnet, and the other methods have spin only where it found one. In a bond or a structure the slab's atoms are marked (s) and the layer's (l), and z is from the slab's highest atom under the layer alone. Atoms count as bonded within 1.22 times the sum of their covalent radii plus 0.1 Å, and hollows of different stacking aren't told apart. Wavenumbers are with the slab held still, so by the reduced mass the stretch of a bond to one of its atoms is too low, by up to about half where that atom is much the lighter. The layer is held still too, so the stretch of a heavy atom's bond to one of its light atoms can be several times too low. The layer's copies are spectators, and whatever the equation names is added to them. Every structure has that same count, which stay whole on the slab but are arranged anew, and its energy is taken against the layer alone, as its own search arranged it, which needn't be the lowest way. What is added can squeeze the spectators into the rest of a small cell, which can cost more than on a wide face at this coverage. Only a metal atom that is added, bare or in a complex, may bond to spectators, and not if one of its ligands is their like. Any other bond to one counts as another species, and so as another step. Whether such a layer would form, or last at a process's temperature, isn't tested here.", "the_layer_alone_in_rev-vdW-DF2": {"copies_by_their_bonds": {"C to 1 Al; O to 1 Al; O to 2 Al": 1, "C to 1 Al; O to 2 Al (×2)": 1, "C to 1 Al (×2); C to 2 Al; O to 2 Al (×2)": 1}, "it_rebuilds_the_face": "It moves atoms of the slab by up to about 1.0 Å."}, "known_errors": ["Against 9 binding energies of H, O and small molecules on Ru, Rh and Ir, derived from measurements, the mean absolute error was 0.33 eV (29% of the mean size) in rev-vdW-DF2, 0.49 (43%) in r²SCAN+rVV10, 0.33 (29%) in optB88-vdW and 0.29 (25%) in RPBE. In rev-vdW-DF2, all of them were too strong. RPBE's error is mostly that of NH₃ and two alkanes, which it binds too weakly or not at all. In rev-vdW-DF2, 7 differences between them of over 0.2 eV (0.61 on average) were 25% off, and 100% had the right sign. So rev-vdW-DF2 missed our pass mark (0.2 eV and 25%, with differences under 50% off and 85% right in sign). Trends between faces are barely tested. No measured case had a halogen, a precursor or a large ligand, or was on Mo or a compound.", "In all 26 whole reactions that were checked against tabulated enthalpies (of metal halides, carbonyls and RuO₄), all four methods put the way from the gaseous precursor to the film too far uphill, by a mean 1.6 to 1.9 eV a molecule (47% to 57% of the mean size). Their spread doesn't show this error, and how it's shared among the steps is unknown.", "That check is of clean faces. Among spectators only two values were checked, water's binding among O on Ru and CO's barrier to burning among O on Rh (with 0.44 of a layer, against the measured 0.5), and the mean absolute error was 0.18 eV (20% of the mean size) in rev-vdW-DF2, 0.33 (37%) in r²SCAN+rVV10, 0.18 (21%) in optB88-vdW and 0.27 (30%) in RPBE. These are too few for a pass.", "A lower arrangement may exist. A fragment that is no step's reactant has seldom had such a start.", "Of 161 random states and tops on covered faces, a search twice as long from another seed found one lower by over 0.1 eV for 29 (18%), by 1.12 eV at most, and only a higher one for 25. It found one for 1 of the 2 that had none.", "In 14 random cases with no spin in the narrower cells, VASP's r²SCAN+rVV10 gave the saddles' heights over their two ends within 0.008 eV of this program's on average (1.0% of their mean size), and 0.04 eV at worst."], "search": "The learned potential PET-MAD relaxed 56 starts, and then 32 changes to the lowest. The starts brought the free molecule down onto the layer or into a hole in it, or took its poses from the clean face, so a lower form may lie behind a barrier. Some were set aside, as a spectator broke up (2 starts). Another learned potential relaxed the lowest again. DFT relaxed 5 of the proposed structures.", "reaction": "Al(CH3)3(g) → Al(CH3)3*", "its_energy_eV": {"covered": {"rev-vdW-DF2": -0.92, "r²SCAN+rVV10": -1.14, "optB88-vdW": -0.97, "RPBE": -0.02, "range": "1.12 eV, 147% of their mean size (0.22 eV without RPBE)", "signs": "too near zero to tell"}, "clean": {"rev-vdW-DF2": -0.98, "r²SCAN+rVV10": -1.14, "optB88-vdW": -1.03, "RPBE": -0.21}}, "rise_from_the_clean_face_eV": {"rev-vdW-DF2": 0.06, "r²SCAN+rVV10": 0.0, "optB88-vdW": 0.06, "RPBE": 0.19, "range": "0.19 eV, of values near zero (0.06 eV without RPBE)", "signs": "too near zero to tell"}, "entrance": "PET-MAD pressed the molecule through the layer onto the slab and lifted it off in several ways, and DFT relaxed only the highest point of the lowest one or two, with the height of its centre held and springs that keep its bonds from stretching far, which can raise it. A point whose layer then moved by over 0.8 Å is passed over, so the easiest way in may be lower. It lay 6.5 Å from the slab, and at -0.07 eV against the free molecule in rev-vdW-DF2. So no clear barrier over the gas was seen, but the potential may hide one further in. The layer moved by up to 0.3 Å in that relaxation, so a point further in may lie higher.", "in_rev-vdW-DF2": {"bonded": "Al to 2 Al; C to 1 Al", "bonded_on_the_clean_face": "Al to 2 Al; C to 1 Al", "bonds_to_the_slab_Å": {"Al1–Al(s)": [2.71, 2.72], "C6–Al(s)": [2.2]}, "own_bonds_Å": {"Al1–C2": 1.98, "Al1–C6": 2.18, "Al1–C10": 1.98}, "bader_charge_e": -0.17, "bader_charges_e": {"Al1": 2.1, "C2": -0.7, "C6": -0.9, "C10": -0.71}, "work_function_eV": {"the_layer_alone": 5.11, "with_it": 4.54}, "wavenumbers_cm-1": "36 74 87 91 114 125 132 142 157 188 209 269 393 534 553 566 594 631 665 682 691 1172 1177 1213 1364 1385 1389 1391 1395 1403 2874 2903 2911 2963 2968 2977 2985 2991 3021", "to_the_nearest_spectators_Å": ["H9–F(l) 2.61", "H3–F(l) 3.02", "H9–F(l) 3.06"], "structure_Å": "Al1 0.00 0.00 1.60; C2 -1.79 -0.24 2.40; H3 -2.55 0.43 1.99; H4 -2.16 -1.28 2.27; H5 -1.74 -0.05 3.49; C6 0.32 2.15 1.72; H7 0.50 1.73 2.73; H8 -0.60 2.75 1.80; H9 1.18 2.83 1.63; C10 1.61 -0.85 2.38; H11 1.67 -1.93 2.16; H12 2.56 -0.40 2.04; H13 1.58 -0.74 3.48; Al(s) -0.36 -0.87 -0.94; Al(s) 0.43 1.75 -0.44; F(l) 3.77 3.00 1.38; F(l) -5.50 0.02 1.49; F(l) 2.16 5.71 2.03"}, "notes": ["Some of the clean face's values are from a cell of another width."], "notes_on_the_results": {"doubts": ["Al(CH3)3*, with the layer, moves an atom of the slab by about 1.07 Å, so it doesn't simply lie on the face as that was cut."]}, "run_times": ["a search for a fragment's layers with the learned potential PET-MAD (208 atoms): 3,384 s on 16 vCPUs (AMD EPYC).", "anneals by molecular dynamics, and relaxations with a learned potential, and not DFT (152 atoms): 115 s on one shared H100.", "relaxations with a learned potential, and not DFT, 2 runs (152 to 165 atoms): 2 s each on one shared H100.", "rev-vdW-DF2 relaxation of a slab in our DFT code, 10 runs (152 to 165 atoms): 135 to 1,712 s each on 16 vCPUs (AMD EPYC, Intel Xeon).", "rev-vdW-DF2 single point on a slab in our DFT code, with a search for lower electronic states, 3 runs (152 atoms): 69 to 231 s each on 16 vCPUs (AMD EPYC, Intel Xeon).", "a search for a fragment's poses with the learned potential PET-MAD (123 atoms): 1,104 s on 16 vCPUs (AMD EPYC).", "a search for a fragment's poses among spectators with the learned potential PET-MAD (165 atoms): 2,318 s on 16 vCPUs (AMD EPYC).", "a run of our DFT code that needed more memory, 4 runs (152 to 165 atoms): 260 to 1,273 s each on 16 vCPUs (AMD EPYC, Intel Xeon).", "rev-vdW-DF2 single point on a slab in our DFT code, with a search for lower electronic states, 4 runs (152 to 165 atoms): 236 to 289 s each on 32 vCPUs (AMD EPYC, Intel Xeon).", "r²SCAN+rVV10 single point on a slab in our DFT code, with a search for lower electronic states, 4 runs (152 to 165 atoms): 294 to 661 s each on 16 vCPUs (AMD EPYC, Intel Xeon).", "optB88-vdW single point on a slab in our DFT code, with a search for lower electronic states, 4 runs (152 to 165 atoms): 107 to 366 s each on 16 vCPUs (AMD EPYC, Intel Xeon).", "RPBE single point on a slab in our DFT code, with a search for lower electronic states, 4 runs (152 to 165 atoms): 83 to 347 s each on 16 vCPUs (AMD EPYC, Intel Xeon).", "rev-vdW-DF2 force constants of an adsorbate by finite differences in our DFT code, 3 runs (165 atoms): 736 to 1,328 s each on 16 vCPUs (AMD EPYC, Intel Xeon).", "rev-vdW-DF2 relaxation with a molecule's height held in our DFT code, with the learned potential PET-MAD choosing the steps, 2 runs (165 atoms): 205 to 219 s each on 16 vCPUs (Intel Xeon)."]}